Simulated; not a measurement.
{"formula": "Sr2BN2Br", "space_group": "R-3m", "property": "band gap", "method": {"name": "HSE06, without phonons or spin–orbit coupling, but for the values that name the coupling", "program": "dft", "known_error": "In our tests on 150 semiconductors to which it gave 1 to 4 eV, HSE06 missed the measured gap by 0.3 eV on average, and was up to about 1 eV too narrow in ionic ones."}, "notes": ["Coordinates of k are in the reciprocal axes of the conventional cell."], "values": {"band_gap_eV": 3.54, "gap_type": "indirect", "valence_top_at": "zone-boundary point k = (0.5, 0, 0.5)", "conduction_bottom_at": "Γ", "least_direct_gap_eV": 4.02, "least_direct_gap_at": "Γ", "band_gap_with_spin_orbit_eV": 3.54}, "structure": {"cell": {"a": 4.121, "c": 26.585}, "sites": [["Sr", "6c", 0, 0, 0.252], ["B", "3a", 0, 0, 0], ["N", "6c", 0, 0, 0.0505], ["Br", "3b", 0, 0, 0.5]], "relaxed_in": "r²SCAN", "starting_structure": "a calculated one from the Materials Project"}, "ground_state": {"method": "r²SCAN", "program": "dft", "energy_above_hull_meV_per_atom": 0, "band_gap_eV": 2.84, "magnetic_order": "none"}, "notes_on_the_results": {"notes": ["Spin–orbit coupling doesn't change the gap in r²SCAN on this structure, and so is taken not to change HSE06's."]}, "run_times": {"this_property": ["HSE06 single point with band energies (6 atoms, 100 k-points, bands at 2 k-points): 18 s on 16 vCPUs (Intel Xeon).", "r²SCAN+SOC single point with band energies (6 atoms, 100 k-points, with a search for the band edges over many further k-points): 7 s on 16 vCPUs (AMD EPYC).", "Together these used 6.7 vCPU-minutes.", "Of these, the runs added for a study of the band edges with spin–orbit coupling (methods run: r²SCAN+SOC) used 1.9 vCPU-minutes.", "A calculation may also rest on runs that weren't added for it."]}}